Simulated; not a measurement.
{"formula": "Mg4PdPtSi2", "space_group": "P-6m2", "property": "band gap", "method": {"name": "HSE06, without phonons or spin–orbit coupling", "program": "dft", "known_error": "In our tests HSE06 closed several narrow gaps, of up to 0.3 eV, and an optical one of 0.75 eV. A zero can also be false where the real crystal has a lower symmetry."}, "values": {"band_gap_eV": 0.0, "band_gap_with_spin_orbit_eV": null}, "structure": {"cell": {"a": 4.279, "c": 8.559}, "sites": [["Mg", "2g", 0, 0, 0.3354], ["Mg", "2h", "1/3", "2/3", 0.1648], ["Pd", "1a", 0, 0, 0], ["Pt", "1d", "1/3", "2/3", 0.5], ["Si", "1e", "2/3", "1/3", 0], ["Si", "1f", "2/3", "1/3", 0.5]], "relaxed_in": "r²SCAN", "starting_structure": "a calculated one from the Open Quantum Materials Database"}, "ground_state": {"method": "r²SCAN", "program": "dft", "energy_above_hull_meV_per_atom": 21, "band_gap_eV": 0.0, "band_gap_with_spin_orbit_eV": 0.0, "magnetic_order": "none"}, "notes_on_the_results": {"notes": ["HSE06 with spin–orbit coupling wasn't run, since so plain a metal would have no gap with it either."]}, "run_times": {"this_property": ["HSE06 single point with band energies (8 atoms, 196 k-points, bands at 2 k-points): 30 s on 16 vCPUs (AMD EPYC)."]}}